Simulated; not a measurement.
{"what": "the O 1s and Al 2p XPS lines at a defect", "defect": "interstitial H", "place": "4.9 Å into the amorphous Al₂O₃ from interface 1, the Si face, (0001), of 4H-SiC under Al₂O₃", "stack": "Al₂O₃ on 4H-SiC(0001)", "series": ["XPS lines: interstitial H in a stack of Al₂O₃ on 4H-SiC(0001), by its depth at interface 1, the Si face, (0001), of 4H-SiC under Al₂O₃"], "model": "The clean cell has 285 atoms and is 11.1 × 11.1 Å in the plane. It repeats 12 Å of 4H-SiC and 12 Å of amorphous Al₂O₃, with no vacuum. The cell is a periodic stack of 12 Å of 4H-SiC(0001), at its own r²SCAN lattice in the plane, and 12 Å of amorphous Al₂O₃, of about 3.1 g/cm³. The channel's two faces have 13 Si–O, 7 C–Al, 6 C–O, 2 C–H and 2 Si–H bonds. The film has just enough oxygen to close every shell. The learned potentials NEP89 and PET-MAD melted the film and cooled it over about 90 ps, with restraints that kept the faces' chosen bonds, the layers and a small dipole, and kept it from crystallising. It was chosen from several such quenches for a clean gap and a weak field in the channel, in r²SCAN. r²SCAN made and undid 12 defects in it, to let it settle, and relaxed its atoms and its period. A real interface has many local structures, and this is only one model. The disorder of so small a cell leaves a built-in field of about 0.9 V/nm in the film, in HSE06, which shifts its levels with depth.", "method": "XPS binding energies by ΔSCF in VASP 6.6.1, with plane waves to 420 eV and PAW potentials, in the screened hybrid HSE06, the meta-GGA r²SCAN and the GGA PBEsol, each self-consistent. A binding energy is the total energy with one core electron taken from one atom, less the ground state's, with the atoms held. The valence electrons relax about the hole. The hole is spherical and has no spin, and the other core electrons are frozen, so there are no multiplets, spin–orbit splittings, satellites or widths. The structures were relaxed beforehand in our DFT code's HSE06. The runs have the one k-point (¼, ¼, ¼). The electron leaves the cell, and the hole's periodic images are removed by this study's own solution of Komsa and Pasquarello's model, with the layers' calculated optical permittivities. That leaves a lone hole at its nearest interface, with the thick layer on each side going on for ever, and with any layer of under 8.5 Å between them as it is. No layer has free carriers. The defect has the lowest form that a search found near its site, from starts that were built by rule or proposed by learned potentials. It's named as it was built, and its bonds show what it became. Only a few of the added and near atoms have a hole. Most near ones were picked for a bond to an added atom or for the largest change of their potential in our DFT code, so they aren't typical. Each charge has the spin that a search for lower electronic states found in our DFT code, and keeps it with the hole. Of the charges that stayed at the defect, those given are up to three that HSE06 has lowest as the Fermi level crosses the gap of 4H-SiC, with the one at its top, and the neutral one of a bare O vacancy. None under −4 was tried, and those over +4 only for some impurities and added protons. The defect's own images are removed by that model too, with static permittivities, and its cell is lined up with the clean stack at the far atoms. The PAW files are Al_GW, C, H, O and Si_GW. VASP's warning from BRMIX comes once, as a charged cell's run starts from neutral atoms' densities, and is harmless there. Where mixing didn't settle, a run went on by direct minimisation, and any error from FEXCP is that first try's.", "known_errors": "Against measurements, this study's HSE06 values (r²SCAN's at metals) were off on average by 0.32 eV (28.4%) in 55 shifts of atoms at interfaces or defects (with the right sign in 50 of the 51 of 0.3 eV or more), 0.33 eV (12.1%) in 16 shifts between layers (with the right sign in 16 of the 16 of 0.3 eV or more) and 0.42 eV (42% of a typical shift of 1 eV) in 38 lines counted from another element's or from a metal's Fermi level. Our marks are 25% with nine right signs in ten for each of the first two groups, and 0.5 eV for the third. By those, the first misses. Without GeO₂'s values, whose miss led us to change Ge's PAW file, the first group was 0.29 eV (26.6%) off, and the first misses. 49 more measured values have no calculated one. A measured peak's assignment to a bonding is itself often inferred, and some were measured on another shell, as Ga's and Ge's 3d. Of the shifts in the first two groups, O's 12 were 0.50 eV (32.1%) off. As a test of the frozen core, HSE06's shifts between gas molecules were set against all-electron ΔSCF in PySCF: O 1s was, on average over 15 shifts, 0.02 eV (1%) off; Al 2p was, on average over 2 shifts, 0.15 eV (12%) off. In r²SCAN, a cell of twice the area moved six shifts in three clean stacks by up to 0.04 eV (4% of a shift of 1 eV), and a 4 × 4 mesh of k-points by up to 0.01. A shift between two layers includes this model's interface dipole. Its error can only be judged from the band offsets, which have the functional's own error too. In our DFT code's HSE06 its barrier for holes from 4H-SiC into amorphous Al₂O₃, at its (0001) face, is 0.25 eV (14%) under one laboratory's measurement. Over this study's defects the size checks average 0.02, 0.03 and 0.07 eV at charges 0, ±1 and ±2 (about 9, 3 and 6% of the initial-state changes), though far-reaching forms have none. At ±3 and ±4, where few have one, the correction for the defect's images averages 0.4 eV (25%). No higher charge has one, so those are the least sure. ", "notes": ["With the defect in charge −1, 4 bonds beyond the defect's own atoms have formed or broken, so the changes include a rearrangement of the stack."], "conventions": "A shift is positive where the binding energy is higher, and counts from a layer's mean line in the clean stack: O 1s and Al 2p from that of the amorphous Al₂O₃. A mean line is that of the layer's regular inner atoms, with their mean initial state and the mean screening of up to three of them. A shift's initial-state part is that of the core's Kohn–Sham level in the ground state, and its final-state part is the rest, which comes from how the hole is screened. Each binding energy is calculated as a difference from the same line in a gas, and put on an absolute scale by the measured O 1s at 539.9 eV in H₂O (as given in Huang, J. Chem. Theory Comput., 20, 7990, 2024) and Al 2p at 79.33 eV in Al(C₅H₇O₂)₃ (as given in Schaaf, Lawrence Berkeley Laboratory preprint LBL-4176, 1975, on an old scale that is probably about 0.2 eV low). A shift uses no measured value. The valence edge of 4H-SiC is its bulk's, at the layer's middle in the clean stack, in each functional's own bands, and a crystal's includes spin–orbit coupling. Its distance from this cell's last filled level is our DFT code's, with r²SCAN's for PBEsol. A measurement from the Fermi level is higher by that level's height over the edge. An IAO charge is an atom's charge in our DFT code's intrinsic atomic orbitals, in HSE06, without the hole. Atoms keep their numbers in the clean stack. A depth counts from the plane that divides two layers, which an interface's own atoms can lie on either side of. Interface 1 is the Si face, (0001), of 4H-SiC under Al₂O₃. Interface 2 is the C face, (000-1), of 4H-SiC under Al₂O₃. Added atoms follow the last. A change is an atom's binding energy with the defect, less its own in the clean stack. Places in Å count from the defect's centre, with z across the layers. A size check is what a cell of twice the area, relaxed again, would add to a line's initial-state part, going by the potential at that atom in our DFT code's HSE06. The values don't include it.", "mean_lines_of_the_clean_stack": [{"line": "Al 2p", "layer": "amorphous Al₂O₃", "inner_atoms": 27, "of_which_a_hole_counts_in_the_mean": 3, "shift_eV": "the zero", "Al 2p binding energy from the valence edge of 4H-SiC, eV": {"HSE06": 74.03, "r²SCAN": 74.46, "PBEsol": 74.61}, "standard_deviation_of_their_initial_state_shifts_in_PBEsol_eV": 0.41, "slope_of_the_layer's_initial_state_shifts_along_z_in_PBEsol_eV_per_nm": 0.51, "part of the line that is screening by the other layers, in the continuum model, eV": -0.1}, {"line": "O 1s", "layer": "amorphous Al₂O₃", "inner_atoms": 37, "of_which_a_hole_counts_in_the_mean": 3, "shift_eV": "the zero", "O 1s binding energy from the valence edge of 4H-SiC, eV": {"HSE06": 530.47, "r²SCAN": 530.97, "PBEsol": 531.19}, "standard_deviation_of_their_initial_state_shifts_in_PBEsol_eV": 0.49, "slope_of_the_layer's_initial_state_shifts_along_z_in_PBEsol_eV_per_nm": 0.51, "part of the line that is screening by the other layers, in the continuum model, eV": -0.11}], "the_same_atoms_in_the_clean_stack": [{"atom": "O226", "place": "3.1 Å into the amorphous Al₂O₃ from interface 1", "bonds_angstrom": {"Al200": 1.741, "Al273": 1.787}, "bond_angles_degrees": [114], "iao_charge": -0.92, "O 1s shift, eV": {"HSE06": -1.4, "r²SCAN": -1.36, "PBEsol": -1.33}, "parts_of_PBEsol's_shift_eV": {"initial_state": -0.9, "final_state": -0.43}}, {"atom": "Al274", "place": "2.1 Å into the amorphous Al₂O₃ from interface 1", "bonds_angstrom": {"O189": 1.864, "O199": 1.869, "O257": 1.895, "O153": 1.926, "O154": 2.084}, "iao_charge": 1.34, "Al 2p shift, eV": {"HSE06": 0.43, "r²SCAN": 0.42, "PBEsol": 0.37}, "parts_of_PBEsol's_shift_eV": {"initial_state": 0.51, "final_state": -0.14}}, {"atom": "O199", "place": "2.9 Å into the amorphous Al₂O₃ from interface 1", "bonds_angstrom": {"Al185": 1.759, "Al274": 1.869, "Al221": 1.959}, "bond_angles_degrees": [110, 117, 120], "iao_charge": -0.89, "O 1s shift, eV": {"HSE06": -0.71, "r²SCAN": -0.7, "PBEsol": -0.66}, "parts_of_PBEsol's_shift_eV": {"initial_state": -0.42, "final_state": -0.24}}], "with_the_defect": [{"charge": "+1", "net_spin_moment_mu_B": 0, "Fermi levels at which our DFT code's HSE06 has it lowest of the charges that stayed at the defect, in eV over the valence edge of 4H-SiC where that layer comes nearest, in a gap of 3.13 eV": [0.0, 1.93], "place": "4.0 Å into the amorphous Al₂O₃ from interface 1", "new_bonds_angstrom": {"O223–Al273": 1.96, "O226–H286": 0.96}, "atoms_with_a_hole": [{"atom": "O226", "which": "bonded to the added H", "place": "3.2 Å into the amorphous Al₂O₃ from interface 1", "bonds_angstrom": {"H286": 0.965, "Al200": 1.825, "Al273": 1.981}, "bond_angles_degrees": [105, 110, 119], "iao_charge": -0.74, "O 1s shift, eV": {"HSE06": 2.21, "r²SCAN": 2.21, "PBEsol": 2.0}, "parts_of_PBEsol's_shift_eV": {"initial_state": 1.75, "final_state": 0.25}, "change_eV": {"HSE06": 3.61, "r²SCAN": 3.56, "PBEsol": 3.33}, "parts_of_PBEsol's_change_eV": {"initial_state": 2.66, "final_state": 0.67}, "size_check_eV": -0.02}, {"atom": "Al274", "which": "4.1 Å from the defect's centre", "place": "2.1 Å into the amorphous Al₂O₃ from interface 1", "bonds_angstrom": {"O199": 1.877, "O189": 1.892, "O257": 1.904, "O153": 1.926, "O154": 2.047}, "iao_charge": 1.34, "Al 2p shift, eV": {"HSE06": 0.88, "r²SCAN": 0.87, "PBEsol": 0.78}, "parts_of_PBEsol's_shift_eV": {"initial_state": 0.94, "final_state": -0.16}, "change_eV": {"HSE06": 0.46, "r²SCAN": 0.45, "PBEsol": 0.42}, "parts_of_PBEsol's_change_eV": {"initial_state": 0.43, "final_state": -0.01}, "size_check_eV": -0.07}, {"atom": "O199", "which": "5.4 Å from the defect's centre", "place": "2.9 Å into the amorphous Al₂O₃ from interface 1", "bonds_angstrom": {"Al185": 1.761, "Al274": 1.877, "Al221": 1.941}, "bond_angles_degrees": [109, 118, 121], "iao_charge": -0.89, "O 1s shift, eV": {"HSE06": -0.38, "r²SCAN": -0.38, "PBEsol": -0.37}, "parts_of_PBEsol's_shift_eV": {"initial_state": -0.13, "final_state": -0.24}, "change_eV": {"HSE06": 0.33, "r²SCAN": 0.32, "PBEsol": 0.29}, "parts_of_PBEsol's_change_eV": {"initial_state": 0.3, "final_state": -0.01}, "size_check_eV": -0.07}], "near_atoms_angstrom": {"H286": [0.0, 0.0, 0.0], "O226": [-0.55, -0.17, -0.77], "O271": [1.57, 0.94, 1.29], "Al200": [-1.89, 1.07, -0.7], "Al273": [-1.04, -2.09, -0.86], "Al253": [2.42, -0.46, 0.47], "O242": [1.43, -1.71, 1.26], "O250": [-0.59, -0.67, 2.61], "O182": [-1.48, -2.18, 0.91], "O232": [-2.63, 0.62, 0.88], "O278": [2.72, 0.23, -1.12], "Al234": [0.87, 0.31, 2.81], "O238": [0.71, -2.71, -1.15], "Al210": [-2.25, -0.8, 1.88], "Al268": [1.69, 1.22, -2.26], "O189": [-1.18, 2.74, -0.79], "O257": [1.5, 2.64, -1.04], "Al274": [0.1, 3.65, -1.84], "O199": [0.43, 5.31, -1.04]}, "PBEsol's initial-state changes of the near atoms' lines, with no hole, eV": {"O226 1s": 2.66, "O271 1s": 0.58, "Al200 2p": 0.91, "Al273 2p": 0.71, "Al253 2p": 0.4, "O242 1s": 0.42, "O250 1s": 0.4, "O182 1s": 0.35, "O232 1s": 0.5, "O278 1s": 0.39, "Al234 2p": 0.38, "O238 1s": 0.45, "Al210 2p": 0.47, "Al268 2p": 0.31, "O189 1s": 0.52, "O257 1s": 0.44}}, {"charge": "−1", "net_spin_moment_mu_B": 0, "Fermi levels at which our DFT code's HSE06 has it lowest of the charges that stayed at the defect, in eV over the valence edge of 4H-SiC where that layer comes nearest, in a gap of 3.13 eV": [1.94, 3.13], "place": "2.9 Å into the amorphous Al₂O₃ from interface 1", "new_bonds_angstrom": {"Al185–H286": 1.86, "Al197–O278": 2.06, "O199–Al281": 1.8, "Al274–H286": 1.52}, "broken_bonds_angstrom": {"O154–Al274": 2.98, "O199–Al274": 3.45}, "atoms_with_a_hole": [{"atom": "O226", "which": "4.7 Å from the defect's centre", "place": "3.1 Å into the amorphous Al₂O₃ from interface 1", "bonds_angstrom": {"Al200": 1.705, "Al273": 1.774}, "bond_angles_degrees": [111], "iao_charge": -0.94, "O 1s shift, eV": {"HSE06": -2.13, "r²SCAN": -2.08, "PBEsol": -2.01}, "parts_of_PBEsol's_shift_eV": {"initial_state": -1.68, "final_state": -0.33}, "change_eV": {"HSE06": -0.73, "r²SCAN": -0.72, "PBEsol": -0.68}, "parts_of_PBEsol's_change_eV": {"initial_state": -0.78, "final_state": 0.1}}, {"atom": "Al274", "which": "bonded to the added H", "place": "2.4 Å into the amorphous Al₂O₃ from interface 1", "bonds_angstrom": {"H286": 1.524, "O189": 1.741, "O257": 1.78, "O153": 1.796}, "iao_charge": 1.23, "Al 2p shift, eV": {"HSE06": -1.14, "r²SCAN": -1.16, "PBEsol": -1.08}, "parts_of_PBEsol's_shift_eV": {"initial_state": -0.87, "final_state": -0.21}, "change_eV": {"HSE06": -1.57, "r²SCAN": -1.58, "PBEsol": -1.45}, "parts_of_PBEsol's_change_eV": {"initial_state": -1.38, "final_state": -0.07}}, {"atom": "O199", "which": "2.0 Å from the defect's centre", "place": "3.0 Å into the amorphous Al₂O₃ from interface 1", "bonds_angstrom": {"Al185": 1.788, "Al221": 1.8, "Al281": 1.8}, "bond_angles_degrees": [89, 107, 128], "iao_charge": -0.94, "O 1s shift, eV": {"HSE06": -2.36, "r²SCAN": -2.36, "PBEsol": -2.19}, "parts_of_PBEsol's_shift_eV": {"initial_state": -2.16, "final_state": -0.03}, "change_eV": {"HSE06": -1.65, "r²SCAN": -1.66, "PBEsol": -1.52}, "parts_of_PBEsol's_change_eV": {"initial_state": -1.74, "final_state": 0.22}}], "near_atoms_angstrom": {"H286": [0.0, 0.0, 0.0], "Al274": [-0.32, -1.4, -0.5], "Al185": [0.06, 0.92, 1.62], "O199": [0.47, 1.89, 0.18], "O154": [-0.98, 1.06, -2.03], "O257": [1.11, -2.23, 0.16], "O218": [-1.83, 0.65, 1.67], "O189": [-1.71, -1.92, 0.41], "O258": [0.38, -0.78, 2.52], "Al221": [-0.66, 2.57, -1.05], "H158": [1.92, 0.05, -2.21], "O153": [-0.05, -2.32, -2.02], "Al179": [1.6, -1.96, 1.82], "Al177": [-2.75, -0.78, 1.3], "O196": [1.66, 1.65, 2.32], "O204": [-0.58, 2.61, 2.3], "O223": [-2.27, 2.77, 0.09], "O226": [-0.93, -4.58, 0.27]}, "PBEsol's initial-state changes of the near atoms' lines, with no hole, eV": {"Al274 2p": -1.38, "Al185 2p": -0.36, "O199 1s": -1.74, "O154 1s": -1.43, "O257 1s": -0.2, "O218 1s": -0.3, "O189 1s": -0.33, "O258 1s": -0.44, "Al221 2p": -1.45, "O153 1s": -0.03, "Al179 2p": -0.31, "Al177 2p": -0.27, "O196 1s": -1.2, "O204 1s": -0.97, "O223 1s": -0.38}}], "agreement_of_the_functionals_on_the_changes": {"margin": 0.1, "all methods": {"on_each_atom's_sign": {"agree": 6, "disagree": 0}, "on_each_pair's_order": {"agree": 14, "disagree": 0, "too_close_to_tell": 1}}, "r²SCAN against HSE06": {"on_each_atom's_sign": {"agree": 6, "disagree": 0}, "on_each_pair's_order": {"agree": 14, "disagree": 0, "too_close_to_tell": 1}, "mean_difference": -0.0133, "mean_absolute_difference_as_percent_of_the_mean_size": 1.2, "mean_absolute_difference_in_changes_between_atoms_as_percent_of_their_mean_size": 0.9}, "PBEsol against HSE06": {"on_each_atom's_sign": {"agree": 6, "disagree": 0}, "on_each_pair's_order": {"agree": 14, "disagree": 0, "too_close_to_tell": 1}, "mean_difference": -0.01, "mean_absolute_difference_as_percent_of_the_mean_size": 7.9, "mean_absolute_difference_in_changes_between_atoms_as_percent_of_their_mean_size": 7.8}}, "median minutes for one hole on 32 CPUs, with each functional starting from the last one's orbitals": {"PBEsol": 2.7, "r²SCAN": 3.5, "HSE06": 17.7}, "run_times": ["single points of the ground state in VASP, in PBEsol, then r²SCAN, then HSE06, 3 runs (285 to 286 atoms): 1,320 to 1,949 s each on 32 vCPUs (AMD EPYC, Intel Xeon).", "single points with a core hole in VASP, in PBEsol, then r²SCAN, then HSE06, 15 runs (285 to 286 atoms): 999 to 1,978 s each on 32 vCPUs (AMD EPYC, Intel Xeon)."]}